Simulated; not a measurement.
{"fragment": "CH3CH(CH3)NC(CH3)NC(CH3)2O", "formula": "C8H16N2O", "face": "Cu(111)", "about": "Part of a network of reactions for the thermal atomic layer deposition of Cu on itself. The slab was cut from the crystal at rev-vdW-DF2's lattice (a = 3.608 Å), and is 6.2 Å thick, with its lowest 50% of atoms held. In rev-vdW-DF2's tests of this slab with Cl, CO and an adatom, a finer k-mesh than the energies' moved an energy of adsorption by up to 0.02 eV (1.4%), a wider cell (where the site was the same) by 0.03 eV (2.2%), and more held layers by 0.04 eV (3.0%), where the percentages are of those energies' mean size.", "method": "Plane-wave PAW DFT. rev-vdW-DF2 made the structures and vibrations, from starts that learned potentials proposed, and r²SCAN+rVV10, optB88-vdW and RPBE are single points on those structures. optB88-vdW is close kin to rev-vdW-DF2, so their agreement shows little, and RPBE has no dispersion, so it binds large fragments too weakly. A star marks what is adsorbed. Each fragment is alone in its cell on a clean face, where a film that grows is crowded and rough. Energies are electronic, with no zero-point energy unless they say so. The slab is Cu100, with its lowest 50 atoms held, in a cell of 1.41 nm² by 25 Å, with a dipole correction. Its k-mesh is 2×2 shifted for structures and 3×3 shifted for energies, which are extrapolated from a Gaussian smearing of 0.2 eV. Each energy had a search for lower electronic states. rev-vdW-DF2's also tested for a magnet, and the other methods have spin only where it found one. Free molecules and solids were relaxed in rev-vdW-DF2 too, in cells and meshes of their own, and each method has one cutoff for them and the slab. Atoms count as bonded within 1.22 times the sum of their covalent radii plus 0.1 Å, and hollows of different stacking aren't told apart. Wavenumbers are with the slab held still, so by the reduced mass the stretch of a bond to one of its atoms is too low, by up to about half where that atom is much the lighter.", "search": "The learned potential PET-MAD relaxed 112 starts, which were made by docking it at random sites. It then tried 96 changes to the lowest. Another learned potential relaxed 144 more starts. DFT relaxed 4 of the proposed structures.", "known_errors": ["Against 9 binding energies of H, O and small molecules on Ru, Rh and Ir, derived from measurements, the mean absolute error was 0.33 eV (29% of the mean size) in rev-vdW-DF2, 0.49 (43%) in r²SCAN+rVV10, 0.33 (29%) in optB88-vdW and 0.29 (25%) in RPBE. In rev-vdW-DF2, all of them were too strong. RPBE's error is mostly that of NH₃ and two alkanes, which it binds too weakly or not at all. In rev-vdW-DF2, 7 differences between them of over 0.2 eV (0.61 on average) were 25% off, and 100% had the right sign. So rev-vdW-DF2 missed our pass mark (0.2 eV and 25%, with differences under 50% off and 85% right in sign). Trends between faces are barely tested. No measured case had a halogen, a precursor or a large ligand, or was on Mo or a compound.", "A random 75 early fragments were searched again, about three times as hard and from another seed. In rev-vdW-DF2 that found a state over 0.1 eV lower (3% of a mean formation energy) in 6 of them, by at most 0.8 eV. The larger ones among them had had about 50 to 65 starts on PET-MAD, where later ones have 112."], "first_starts_that_became_something_else_on_PET-MAD": {"CH3CH(CH3)NC(CH3)N* + CH3C(CH3)O*": 22}, "formation_energy_eV": {"reaction": "8 CH4(g) + 2 NH3(g) + H2O(g) → CH3CH(CH3)NC(CH3)NC(CH3)2O* + 12 H2(g)", "rev-vdW-DF2": 6.62, "r²SCAN+rVV10": 7.02, "optB88-vdW": 6.34, "RPBE": 10.58, "range": "4.24 eV, 55% of their mean size (0.68 eV without RPBE)", "signs": "agree"}, "in_rev-vdW-DF2": {"bonded": "N to 2 Cu; N to 1 Cu; O to 2 Cu", "bonds_to_the_slab_Å": {"N6–Cu(s)": [2.17, 2.18], "N17–Cu(s)": [1.96], "O27–Cu(s)": [1.98, 1.98]}, "own_bonds_Å": {"C1–C5": 1.51, "C5–N6": 1.37, "N6–C7": 1.49, "C7–C9": 1.53, "C7–C13": 1.53, "C5–N17": 1.32, "N17–C18": 1.49, "C18–C19": 1.53, "C18–C23": 1.53, "C18–O27": 1.43}, "bader_charge_e": -1.0, "bader_charges_e": {"C1": 0.02, "C5": 0.99, "N6": -1.07, "C7": 0.33, "C9": 0.01, "C13": 0.02, "N17": -1.11, "C18": 0.78, "C19": 0.02, "C23": 0.02, "O27": -1.05}, "work_function_eV": {"clean": 5.04, "with_it": 4.03}, "d_band_centre_of_the_bonded_atoms_when_clean_eV": -2.45, "largest_move_of_a_slab_atom_Å": 0.16, "wavenumbers_cm-1": "48 56 75 84 102 140 152 153 172 190 207 213 221 236 264 275 293 309 376 401 408 422 446 494 544 571 577 684 738 781 829 875 888 893 927 933 975 987 1007 1036 1100 1107 1112 1144 1163 1166 1237 1284 1336 1341 1351 1360 1366 1370 1406 1416 1423 1426 1433 1435 1439 1440 1450 1464 1481 2677 2929 2934 2938 2940 2968 2991 2993 3009 3010 3011 3026 3031 3046 3077 3113", "poses_and_their_eV_above_it_on_the_structures_mesh": [["N to 2 Cu; N to 1 Cu; O to 2 Cu", 0.0], ["N to 1 Cu (×2); O to 2 Cu", 0.04], ["N to 1 Cu (×2); O to 2 Cu", 0.05], ["N to 1 Cu (×2); O to 2 Cu", 0.08]], "structure_Å": "C1 0.00 0.00 4.13; H2 0.59 0.78 4.62; H3 0.49 -0.97 4.32; H4 -0.98 -0.03 4.60; C5 -0.09 0.21 2.64; N6 -1.12 -0.32 1.92; C7 -2.27 -0.97 2.62; H8 -2.91 -1.34 1.78; C9 -1.96 -2.24 3.41; H10 -2.88 -2.84 3.50; H11 -1.59 -2.06 4.42; H12 -1.22 -2.86 2.86; C13 -3.20 0.01 3.35; H14 -3.45 0.86 2.68; H15 -4.14 -0.50 3.61; H16 -2.78 0.43 4.27; N17 0.87 0.84 1.97; C18 2.05 1.52 2.55; C19 1.66 2.78 3.34; H20 2.57 3.33 3.61; H21 1.04 3.42 2.69; H22 1.09 2.57 4.26; C23 2.97 0.58 3.34; H24 2.57 0.29 4.32; H25 3.93 1.09 3.50; H26 3.16 -0.33 2.75; O27 2.83 1.98 1.45; Cu(s) -0.52 -1.41 0.14; Cu(s) -1.77 0.78 0.16; Cu(s) 0.80 0.82 0.01; Cu(s) 2.05 3.10 0.01; Cu(s) 3.40 0.74 0.01"}, "run_times": ["a search for a fragment's poses with the learned potential PET-MAD (127 atoms): 1,584 s on 16 vCPUs (AMD EPYC).", "relaxations with a learned potential, and not DFT (127 atoms): 49 s on one shared H100.", "rev-vdW-DF2 relaxation of a slab, 5 runs (100 to 127 atoms): 52 to 602 s each on 16 vCPUs (AMD EPYC, Intel Xeon).", "rev-vdW-DF2 single point on a slab, with a search for lower electronic states, 4 runs (100 to 127 atoms): 39 to 1,703 s each on 16 vCPUs (AMD EPYC, Intel Xeon).", "r²SCAN+rVV10 single point on a slab, with a search for lower electronic states, 2 runs (100 to 127 atoms): 264 to 284 s each on 16 vCPUs (AMD EPYC).", "optB88-vdW single point on a slab, with a search for lower electronic states, 2 runs (100 to 127 atoms): 121 to 194 s each on 16 vCPUs (AMD EPYC, Intel Xeon).", "RPBE single point on a slab, with a search for lower electronic states, 2 runs (100 to 127 atoms): 94 to 118 s each on 16 vCPUs (AMD EPYC, Intel Xeon).", "rev-vdW-DF2 force constants of an adsorbate by finite differences in the DFT code, 5 runs (127 atoms): 1,214 to 2,027 s each on 16 vCPUs (AMD EPYC, Intel Xeon)."]}